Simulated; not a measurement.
{"formula": "Eu(SCN)2", "space_group": "C2/c", "property": "refractive index and optical absorption", "method": {"name": "r²SCAN by independent particles, moved to HSE06's gap, without excitons, local fields, phonons or spin–orbit coupling", "program": "dft", "known_error": "We have no test on magnets, and in our tests on 54 other crystals with direct gaps over 1.2 eV, it missed the refractive index measured below the gap by 3% on average."}, "notes": ["The onsets share the error of HSE06's gap. In our tests on three rock-salt chalcogenides of divalent europium, HSE06's gap was 1 to 1.5 eV narrower than the measured one, and we have no test on its other compounds.", "Coordinates of k are in the reciprocal axes of the conventional cell.", "The remaining notes are on the crystal's structure and ground state.", "r²SCAN can make the volume of a compound of divalent Eu 5% too small.", "r²SCAN puts europium's filled 4f states too high, so the real gap may be much wider than r²SCAN's.", "r²SCAN can choose the wrong magnetic order, or give one to a crystal that really has none."], "caution": "Some of these results are doubtful; see the notes after them.", "structure": {"cell": {"a": 9.819, "b": 6.549, "c": 8.029, "beta": 90.67}, "sites": [["Eu", "4e", 0, 0.0933, 0.25], ["C", "8f", 0.1178, 0.361, 0.8963], ["N", "8f", 0.0579, 0.2183, 0.9477], ["S", "8f", 0.2021, 0.4467, 0.3228]], "relaxed_in": "r²SCAN", "starting_structure": "a measured one from the Crystallography Open Database"}, "values": {"refractive_index_at_long_wavelengths": 2.0, "electronic_permittivity": 4.0, "refractive_index_at_589_nm": 2.09, "refractive_index_at_589_nm_by_polarisation": {"at 36° from c": 1.81, "at 35° from a": 2.13, "along b": 2.3}, "birefringence_at_long_wavelengths": 0.441, "birefringence_at_589_nm": 0.489, "abbe_number": 11, "onset_of_direct_absorption_at_1_per_μm_eV": 2.95, "onset_above_band_gap_eV": 0.04, "onset_of_direct_absorption_at_10_per_μm_eV": 3.03, "direct_absorption_at_589_nm_per_μm": 0, "efficiency_of_an_ideal_solar_cell_0.5_μm_thick_by_direct_absorption_percent": 5.2}, "ground_state": {"method": "r²SCAN", "program": "dft", "energy_above_hull_meV_per_atom": 199, "magnetic_order": "ferromagnetic"}, "notes_on_the_results": {"notes": ["Every transition is moved up by 1.94 eV, which makes the least direct gap 2.92 eV, as in HSE06. That is also its band gap, to within 0.02 eV.", "The transition across r²SCAN's least direct gap, at a point near k = (0.96, 0, 0.19), is weak: its Kane energy 2|p|²/m is 0.01 eV, as a mean over polarisations. That is summed over the 2 transitions within about 0.03 eV of the lowest. No transition at that point up to 3.0 eV higher has a mean Kane energy of 1 eV.", "The polarisations' onsets lie close together: their spread, from where one reaches 1 per μm to where all do, is 0.03 eV.", "Up to 10 eV, the mean ε₂, smoothed by 0.1 eV, has peaks of 1.8 at 3.1 eV, 1.8 at 3.6 eV and 9.7 at 7.3 eV.", "Sunlight (AM1.5G) offers 2.4 mA/cm² above the band gap of 2.91 eV, of which a film 500 nm thick on a mirror, with no reflection at its front, absorbs 2.2. With only the radiative loss of a perfect absorber with that gap, a film's efficiency would be 5.2%. That is as uncertain as the absorption near the edge.", "The shift exceeds the gap that it corrects, so the strength of the absorption near the edge is uncertain. Where that absorption is strong, the index is uncertain too, even at long wavelengths. In a magnet one shift for all transitions is crude, and those within an ion's own shell, which colour many such crystals, are missing. Local fields, which are strong in a molecule or a molecular ion, would lower the index most along its bonds, and can halve the birefringence. r²SCAN misplaces the f levels of Eu, so the transitions from or to them are unreliable."]}, "run_times": {"this_property": ["HSE06 single point with band energies (14 atoms, 36 k-points, bands at 9 k-points, spin-polarised): 29 s on 16 vCPUs (AMD EPYC).", "r²SCAN single point with independent-particle optics (14 atoms, 192 k-points, 130 bands, k·p interpolation between the k-points, spin-polarised): 59 s on 16 vCPUs (AMD EPYC).", "r²SCAN single point with independent-particle optics (14 atoms, 192 k-points, 1 k-point for the optics, 44 empty bands, spin-polarised): 39 s on 16 vCPUs (AMD EPYC).", "Together these used 34 vCPU-minutes."]}}